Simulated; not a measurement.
{"formula": "Ca4Sb2O", "space_group": "I4/mmm", "property": "point defect", "of": {"defect": "Se on Sb's site"}, "method": {"name": "HSE06 supercell at one k-point, with the atoms held where r²SCAN+rVV10 left them after a search in PBEsol, and corrected for its size", "program": "VASP 6.6.1, with our DFT code for the band gap and the permittivities, and pydefect 0.10.1 for the correction"}, "notes": ["Charges from +1 to −1 were calculated, in a supercell of 49 atoms whose images lie 10.4 Å apart. There, at one mean-value k-point, away from Γ, VASP relaxed ten defect structures with PBEsol, and then, with r²SCAN+rVV10, the best at each charge that the defect held. A relaxation stops, often at its first step in the second functional, once it is predicted to gain under 4 meV more in the first or 8 meV in the second, and that gain is counted. One that runs out of steps may have up to 50 meV left. The size correction (after Kumagai and Oba) uses a static permittivity of 17 to 33 by axis.", "Only the nearest neighbours are listed, so longer bonds may be left out.", "A shallow level's depth isn't the hybrid's own, since the model takes its mass and permittivity from the study in r²SCAN.", "The remaining notes are on the crystal's structure and ground state.", "The gap in r²SCAN+rVV10 is typically 20 to 30% too narrow, by our tests.", "With spin–orbit coupling a gap in r²SCAN+rVV10 is usually too narrow, so it needn't be nearer the real one than the gap without."], "caution": "Some of these results are doubtful; see the notes after them.", "values": {"host_band_gap_eV": 1.54, "stable_charges": [1, 0], "transition_levels": [{"charges": "+1/0", "above_valence_band_eV": 1.54, "below_conduction_band_eV": 0.0, "kind": "shallow donor"}]}, "structure": {"cell": {"a": 4.668, "c": 16.212}, "sites": [["Ca", "4c", 0, 0.5, 0], ["Ca", "4e", 0, 0, 0.1651], ["Sb", "4e", 0, 0, 0.3607], ["O", "2a", 0, 0, 0]], "relaxed_in": "r²SCAN+rVV10", "starting_structure": "a measured one from the Crystallography Open Database"}, "ground_state": {"method": "r²SCAN+rVV10", "program": "our DFT code", "energy_above_hull_meV_per_atom": 0, "magnetic_order": "none"}, "notes_on_the_results": {"notes": ["VASP then ran HSE06 on two of the defect's structures and on the perfect cell, with the atoms held. Those are the states that were stable in r²SCAN or might become so, and the hybrid hasn't tested any other charge. The valence-band top is the perfect cell's highest level, moved by r²SCAN's step from its k-point to the true top, and the gap of 1.5 eV is HSE06's by our DFT code. These values leave out spin–orbit coupling, which narrows the ground state's gap by 0.18 eV.", "As the Fermi level rises through the gap, the defect's charge goes from +1 to 0. (+1/0) is shallow: no deeper state of its electron was found, and a hydrogen-like model with a calculated band mass of 0.26 free-electron masses binds it by under 0.01 eV. No negative state was found to be stable in the gap.", "Counting from the valence-band top, the study from r²SCAN+rVV10's energies, in the same gap, has (+1/0) shallow, under 0.01 eV from the conduction-band bottom by a hydrogen-like model.", "At a charge of +1, it has 9 Ca at 3.16 to 3.40 Å and 4 O at 3.83 Å, where Sb had 9 Ca at 3.17 to 3.33 Å and 4 O at 4.00 Å.", "In HSE06 some of the charge is in a band at a charge of 0, so that state is left out.", "At a charge of −1 the extra electrons spread widely from each of the search's usual starting structures that settled in PBEsol, whose conduction band lies too low. So four distorted starting structures were relaxed again at a k-point where that band lies 0.37 eV higher. None gave a settled structure with those electrons localised in the gap. A DX centre isn't ruled out.", "These further numbers aren't settled. A state at a charge of 0 isn't counted, since some of the charge is in a band. If it is counted, then by HSE06's own states, at +1 and 0, (+1/0) lies 0.31 eV inside the conduction band. The energy of so spread an electron depends on the cell. At its one k-point, the perfect crystal's lowest empty level lies 0.52 eV above the conduction-band bottom, and the electron gains up to 0.11 eV by exchange with itself."], "on_the_method": {"known_error": "Twenty donors' levels were 0.13 eV from measured ones on average, but the eight deeper than 0.1 eV were 0.3 off and the worst 1.2."}}, "run_times": {"this_property": ["Our DFT code, r²SCAN single point, 2 runs (7 atoms): 6 s (75 k-points) and 7 s (243 k-points) on 4 vCPUs (Intel Xeon Platinum 8488C).", "Our DFT code, r²SCAN single point with band energies, 5 runs (7 atoms, 75 k-points): from 4 s (bands at 5 k-points) to 8 s (bands at 55 k-points) on 4 vCPUs, summing to 29 s.", "Our DFT code, HSE06 single point with band energies (7 atoms, 147 k-points, bands at 2 k-points): 58 s on 16 vCPUs (AMD EPYC).", "Our DFT code, r²SCAN single point with band energies (7 atoms, 147 k-points, bands at 4 k-points): 7 s on 4 vCPUs (AMD EPYC).", "Our DFT code, r²SCAN DFPT Γ-point phonons, permittivity and Born charges with their ground state (7 atoms, 100 k-points, 600-point k-mesh for the density and further k-points of its own for the field's response): 37 s on 16 vCPUs (AMD EPYC).", "pydefect, finite-size charge corrections, 10 runs: 2 to 3 s each on 4 vCPUs, summing to 22 s.", "Its runs, timed or not, include those on the perfect crystal, and the semilocal search for the defect's structures."]}}